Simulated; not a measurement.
{"formula": "Ce2NiB10", "space_group": "Pbam", "property": "magnetic ground state among collinear orders", "method": {"name": "r²SCAN", "program": "dft", "known_error": "On compounds of Ce, Yb and the actinides in our tests, it told rightly whether a magnet has a net moment or is an antiferromagnet in 29 of 41, and gave moments to 30 of 43 that have no magnetic order."}, "notes": ["The moments are spins alone, and a site's is that within a sphere whose radius is about 0.4 of its atom's shortest bond.", "The polarisation is averaged over about 0.1 eV.", "r²SCAN leaves the 4f electron of trivalent Ce at the Fermi level, which can make an insulator a metal. A partly filled 4f shell has several states in r²SCAN, and a calculation can end in one that is up to 0.1 eV per atom above the lowest.", "r²SCAN can give a metal moments that are too large, or that the real one lacks, and can choose the wrong order.", "The moment on Ce is the spin alone, without the orbital moment, which opposes the spin and is usually larger."], "caution": "Some of these results are doubtful; see the notes after them.", "values": {"magnetic_order": "ferromagnetic", "kind_of_order_is_decided_in_this_method": true, "net_moment_μB_per_formula_unit": 1.32, "magnetisation_T": 0.12, "site_moments_μB": {"Ce": 0.59, "Ni": 0.04}, "spin_polarisation_at_fermi_level_percent": 55, "list_of_orders": [{"order": "parallel spins", "energy_meV_per_magnetic_atom": -13.4}, {"order": "spins opposed in all of the Ce–Ce pairs at 3.71 Å, all at 3.75 Å and all at 4.16 Å (0.5 μB on Ce)", "energy_meV_per_magnetic_atom": -4.6}, {"order": "no moments", "energy_meV_per_magnetic_atom": 0}]}, "structure": {"cell": {"a": 5.604, "b": 11.15, "c": 4.168}, "sites": [["Ce", "4g", 0.1866, 0.3622, 0], ["Ni", "2b", 0, 0, 0.5], ["B", "4h", 0.031, 0.187, 0.5], ["B", "4h", 0.1266, 0.5407, 0.5], ["B", "4h", 0.1579, 0.6977, 0.5], ["B", "8i", 0.1993, 0.1135, 0.1996]], "relaxed_in": "r²SCAN", "starting_structure": "a measured one from the Crystallography Open Database"}, "ground_state": {"method": "r²SCAN", "program": "dft", "energy_above_hull_meV_per_atom": 0}, "notes_on_the_results": {"notes": ["By their coarse meshes of k-points, the list's energies can be several meV off.", "This is the lowest state found from 14 collinear starts. The list's distances and energies, per Ce, are from rougher runs with fewer k-points, on the structure relaxed from parallel spins. With the two compared states relaxed and with the full k-points, the best other state lies 7.9 meV per Ce higher."]}}